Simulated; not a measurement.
{"material": "amorphous Ho₀.₉Ta₀.₁O₁.₆ on 4H-SiC", "family": "amorphous insulators on GaN and silicon carbide", "design": {"channel": "4H-SiC", "host": "Ho", "guest": "Ta", "share": 0.1, "nitrogen": 0}, "what": "one cell of amorphous Ho₀.₉Ta₀.₁O₁.₆", "formula": "Ho34Ta4O61", "method": "Quenched from the melt with the learned potential PET-MAD, which also gave the vibrations, and relaxed with its cell in r²SCAN (our DFT code). The gap with vibrations is from one snapshot, so its difference from the gap at rest is noisy. A gap is at Γ. It passes over one filled level for every 20 anions, and up to as many empty ones that are spread over fewer than ten atoms. The optical permittivity is from r²SCAN in VASP.", "check_against_measurements": {"summary": "Barriers for holes were compared with 18 photoemission values from three groups, mostly of simple oxides on GaN. A change of insulator within one group's values was 0.63 eV off, against 1.03 eV for predicting no change, but among the metal oxides alone it was hardly better than predicting no change. Barriers for electrons failed the same check (1.6 eV off, no better than no change), and oxynitrides, the interface's own dipole and the other properties are unchecked.", "properties": {"barrier for holes": {"bar": "missed, with an error in a change of 0.63 eV, where 0.5 was allowed and predicting no change gives 1.03", "least_change_taken_as_resolved": "0.65 eV"}}, "failed": {"barrier for electrons": "an error in a change of 1.63 eV, against a bar of 0.50 and 1.60 for predicting no change"}}, "known_limit": "Against 12 measured cases on GaN and SiC, ten of this method's conduction edges were within about 0.8 eV, as often high as low. MgO's was about 3 eV too low, and that of an oxide of Al and Ti 1.5 eV too high. So a change in the barrier for electrons between insulators was no better than predicting none. Where our DFT code holds a lanthanide's 4f shell in the core, it uses pslibrary's PAW files with an added f projector. That projector was set by agreement with VASP, so a repeat in VASP isn't wholly independent.", "caveats": ["The learned potential treated Ho as Y. DFT has Ho with its 4f shell in the core, so the edges leave out any 4f levels.", "By our own rule, a cell is partly crystallised if its cations' strongest Bragg peak is over half a perfect crystal's. Glassy ones have 0.15 to 0.4 of it, and some lie between.", "The hybrid's gaps of these glasses can miss those of real films by about 2 eV either way. Silica's is 9.9 eV against a measured 8.9 (Afanas'ev and Stesmans, 2000), and MgO's barriers on GaN are 2.3 eV for holes and 0.1 for electrons, against a measured 1.2 and 2.8 (Supardan and colleagues, 2019)."], "quench_ps": 13.8, "partly_crystallised": true, "density_g_cm3": 8.506, "optical_permittivity_zz": 3.863, "gap_ev": {"r2scan": 4.129, "hse06": 5.162, "dielectric_dependent_pbe0": 5.987, "dielectric_dependent_pbe0_with_vibrations": 5.825}, "cations": {"Ho": {"anions_around": 6.441, "median_bond_angstrom": 2.272}, "Ta": {"anions_around": 6.0, "median_bond_angstrom": 1.98}}, "largest_force_left_ev_angstrom": 0.066, "structure_from_learned_potential": {"lattice_angstrom": [[11.351, 0.0, 0.0], [0.0, 11.351, 0.0], [0.0, 0.0, 11.351]], "sites_fractional": [["Ho", 0.93, 0.9991, 0.0239], ["Ho", 0.886, 0.7343, 0.4839], ["Ho", 0.9506, 0.4938, 0.7067], ["Ho", 0.0467, 0.4879, 0.3942], ["Ho", 0.1483, 0.7364, 0.5787], ["O", 0.7705, 0.89, 0.4161], ["O", 0.9836, 0.2946, 0.6559], ["Ho", 0.4864, 0.2209, 0.6399], ["O", 0.0775, 0.1556, 0.0225], ["O", 0.3011, 0.8233, 0.4748], ["O", 0.0633, 0.0946, 0.5772], ["O", 0.5651, 0.1364, 0.4813], ["O", 0.8291, 0.1415, 0.5023], ["Ho", 0.3988, 0.9528, 0.1317], ["O", 0.5918, 0.6258, 0.0142], ["O", 0.6155, 0.3533, 0.8104], ["O", 0.3938, 0.4308, 0.2818], ["O", 0.4683, 0.8578, 0.2981], ["Ho", 0.3281, 0.494, 0.7788], ["O", 0.303, 0.6011, 0.9407], ["Ta", 0.5297, 0.256, 0.9263], ["O", 0.0069, 0.5914, 0.5492], ["Ho", 0.6161, 0.7655, 0.3954], ["O", 0.941, 0.6255, 0.3016], ["Ho", 0.64, 0.9854, 0.8605], ["O", 0.9797, 0.8158, 0.6457], ["Ho", 0.0711, 0.7641, 0.2412], ["Ho", 0.3317, 0.9737, 0.7866], ["O", 0.2518, 0.3022, 0.123], ["O", 0.8723, 0.3785, 0.8611], ["O", 0.3999, 0.6447, 0.1868], ["O", 0.2512, 0.8392, 0.2239], ["O", 0.4578, 0.6465, 0.4378], ["Ta", 0.9956, 0.272, 0.918], ["O", 0.6742, 0.1666, 0.9646], ["Ho", 0.6438, 0.5266, 0.6339], ["Ho", 0.694, 0.9987, 0.5653], ["O", 0.6506, 0.1254, 0.7071], ["O", 0.7901, 0.9309, 0.7242], ["O", 0.9042, 0.3412, 0.3883], ["Ho", 0.2639, 0.2033, 0.9571], ["O", 0.4914, 0.602, 0.75], ["O", 0.3711, 0.0871, 0.2788], ["O", 0.7108, 0.6608, 0.5232], ["Ho", 0.1572, 0.7371, 0.918], ["Ho", 0.426, 0.7472, 0.6265], ["Ho", 0.1904, 0.2223, 0.6573], ["O", 0.9154, 0.1384, 0.851], ["Ho", 0.569, 0.5212, 0.1882], ["O", 0.3342, 0.3502, 0.6387], ["O", 0.0397, 0.1368, 0.3511], ["Ho", 0.254, 0.5116, 0.1384], ["O", 0.1023, 0.6443, 0.0856], ["O", 0.0223, 0.8827, 0.8914], ["O", 0.5464, 0.357, 0.0593], ["O", 0.3415, 0.0933, 0.608], ["O", 0.2835, 0.5915, 0.6096], ["Ho", 0.4553, 0.7335, 0.9313], ["Ho", 0.9332, 0.537, 0.1253], ["Ta", 0.3432, 0.7362, 0.321], ["O", 0.8679, 0.1196, 0.1741], ["O", 0.7833, 0.8984, 0.9566], ["O", 0.8391, 0.6538, 0.9926], ["O", 0.7715, 0.3879, 0.6046], ["O", 0.3815, 0.3396, 0.8884], ["Ho", 0.7139, 0.7715, 0.0881], ["Ho", 0.6962, 0.2892, 0.443], ["Ho", 0.8758, 0.7614, 0.8207], ["Ta", 0.9866, 0.2248, 0.4876], ["O", 0.5537, 0.8766, 0.0356], ["O", 0.2555, 0.8072, 0.7256], ["O", 0.0874, 0.4403, 0.2154], ["O", 0.5422, 0.392, 0.5238], ["O", 0.1326, 0.3377, 0.8534], ["O", 0.7858, 0.5913, 0.7595], ["O", 0.538, 0.8852, 0.5364], ["O", 0.6729, 0.6695, 0.2444], ["O", 0.0233, 0.8467, 0.4058], ["Ho", 0.7859, 0.251, 0.7343], ["Ho", 0.0733, 0.25, 0.1976], ["Ho", 0.4063, 0.0025, 0.4448], ["Ho", 0.4307, 0.2534, 0.2131], ["O", 0.4301, 0.1441, 0.0482], ["O", 0.9329, 0.8793, 0.171], ["O", 0.5002, 0.8617, 0.7857], ["O", 0.6277, 0.2975, 0.2682], ["O", 0.0426, 0.631, 0.8039], ["O", 0.3098, 0.8781, 0.9657], ["Ho", 0.9101, 0.9928, 0.3282], ["Ho", 0.3671, 0.4692, 0.474], ["O", 0.1305, 0.3253, 0.4761], ["Ho", 0.748, 0.2641, 0.1247], ["O", 0.7534, 0.4567, 0.1094], ["Ho", 0.9982, 0.991, 0.7243], ["Ho", 0.7143, 0.5107, 0.9254], ["O", 0.4569, 0.1287, 0.8286], ["O", 0.947, 0.334, 0.0669], ["O", 0.1808, 0.0951, 0.8047], ["O", 0.2094, 0.6237, 0.3483]]}, "structure_after_r2scan": {"lattice_angstrom": [[11.258, -0.231, 0.229], [-0.231, 11.093, 0.113], [0.229, 0.113, 11.434]], "sites_fractional": [["Ho", 0.9355, 0.9985, 0.0174], ["Ho", 0.8888, 0.7375, 0.4853], ["Ho", 0.9458, 0.4933, 0.7001], ["Ho", 0.0498, 0.4924, 0.3906], ["Ho", 0.1471, 0.7253, 0.6017], ["O", 0.7705, 0.8936, 0.4206], ["O", 0.9893, 0.2941, 0.6592], ["Ho", 0.4894, 0.2185, 0.6409], ["O", 0.0723, 0.1598, 0.0172], ["O", 0.2999, 0.8154, 0.4787], ["O", 0.0694, 0.094, 0.571], ["O", 0.5745, 0.1337, 0.4867], ["O", 0.8293, 0.1508, 0.527], ["Ho", 0.4027, 0.9522, 0.132], ["O", 0.5926, 0.6243, 0.0119], ["O", 0.6189, 0.3557, 0.8051], ["O", 0.3928, 0.429, 0.2851], ["O", 0.4783, 0.8585, 0.2985], ["Ho", 0.3141, 0.49, 0.7853], ["O", 0.2959, 0.599, 0.9469], ["Ta", 0.5275, 0.2577, 0.9237], ["O", 0.0055, 0.5935, 0.5444], ["Ho", 0.62, 0.7625, 0.396], ["O", 0.9407, 0.6289, 0.3068], ["Ho", 0.6436, 0.9828, 0.8645], ["O", 0.9784, 0.8179, 0.6436], ["Ho", 0.0764, 0.7707, 0.2416], ["Ho", 0.3315, 0.9728, 0.7889], ["O", 0.2464, 0.3033, 0.1232], ["O", 0.8689, 0.3778, 0.8555], ["O", 0.4037, 0.6481, 0.1837], ["O", 0.2589, 0.8434, 0.2303], ["O", 0.4549, 0.6423, 0.4352], ["Ta", 0.9946, 0.2774, 0.9111], ["O", 0.6679, 0.1649, 0.9631], ["Ho", 0.6419, 0.5215, 0.6443], ["Ho", 0.6927, 0.9953, 0.5723], ["O", 0.6432, 0.1199, 0.7134], ["O", 0.7919, 0.9329, 0.727], ["O", 0.9083, 0.3392, 0.388], ["Ho", 0.2612, 0.2043, 0.9557], ["O", 0.4839, 0.6002, 0.7529], ["O", 0.382, 0.0834, 0.282], ["O", 0.7064, 0.6613, 0.5277], ["Ho", 0.1556, 0.7375, 0.9175], ["Ho", 0.4252, 0.7421, 0.6293], ["Ho", 0.1913, 0.2211, 0.6575], ["O", 0.9127, 0.1371, 0.8514], ["Ho", 0.5666, 0.5166, 0.1907], ["O", 0.3409, 0.3472, 0.6471], ["O", 0.0367, 0.1398, 0.3477], ["Ho", 0.2513, 0.5173, 0.1388], ["O", 0.0994, 0.6519, 0.0865], ["O", 0.0243, 0.8823, 0.8847], ["O", 0.5521, 0.3562, 0.0576], ["O", 0.3438, 0.0886, 0.6085], ["O", 0.2808, 0.5821, 0.6108], ["Ho", 0.4532, 0.7294, 0.9312], ["Ho", 0.9288, 0.5439, 0.1326], ["Ta", 0.3475, 0.7339, 0.3237], ["O", 0.8662, 0.1222, 0.1689], ["O", 0.7868, 0.8969, 0.9535], ["O", 0.8419, 0.6537, 0.9901], ["O", 0.7767, 0.3924, 0.605], ["O", 0.3843, 0.3504, 0.899], ["Ho", 0.7079, 0.7681, 0.0831], ["Ho", 0.7005, 0.2937, 0.4416], ["Ho", 0.8748, 0.7629, 0.8192], ["Ta", 0.9927, 0.2245, 0.4873], ["O", 0.554, 0.876, 0.0313], ["O", 0.2629, 0.7976, 0.7349], ["O", 0.0781, 0.4434, 0.211], ["O", 0.5472, 0.3918, 0.5235], ["O", 0.1407, 0.3438, 0.8469], ["O", 0.786, 0.5923, 0.7608], ["O", 0.5378, 0.8802, 0.5346], ["O", 0.6754, 0.667, 0.2439], ["O", 0.0175, 0.8584, 0.3959], ["Ho", 0.7895, 0.2455, 0.7278], ["Ho", 0.0584, 0.2532, 0.1891], ["Ho", 0.4125, 0.9993, 0.4469], ["Ho", 0.4234, 0.2544, 0.2083], ["O", 0.421, 0.1431, 0.0474], ["O", 0.9413, 0.8808, 0.1655], ["O", 0.5013, 0.8642, 0.7863], ["O", 0.6241, 0.2954, 0.27], ["O", 0.0553, 0.632, 0.7866], ["O", 0.3083, 0.8771, 0.9673], ["Ho", 0.9079, 0.9916, 0.3177], ["Ho", 0.3667, 0.4608, 0.4782], ["O", 0.1387, 0.3333, 0.4765], ["Ho", 0.7402, 0.2607, 0.1216], ["O", 0.752, 0.4566, 0.1133], ["Ho", 0.9944, 0.9948, 0.7213], ["Ho", 0.7182, 0.5062, 0.9303], ["O", 0.4415, 0.1384, 0.8288], ["O", 0.9436, 0.3411, 0.0576], ["O", 0.1772, 0.0928, 0.8032], ["O", 0.2078, 0.6182, 0.3369]]}, "run_times": ["r²SCAN and HSE06 on the channel's crystal in our DFT code (8 atoms): 8 s on 16 vCPUs (Intel Xeon).", "melt, quench and vibrations of the glass with PET-MAD, 6 runs (99 atoms): 1,406 to 3,308 s each on 4 vCPUs (AMD EPYC).", "r²SCAN relaxation of the glass in our DFT code, 6 runs (99 atoms): 141 to 922 s each on 16 vCPUs (Intel Xeon).", "levels of the glass in our DFT code, once with HSE06 and twice with dielectric-dependent PBE0, 6 runs (99 atoms): 280 to 731 s each on 16 vCPUs (Intel Xeon).", "melt and quench of the insulator on the channel with PET-MAD, 10 runs (268 atoms): 1,017 to 1,616 s each on 16 vCPUs (AMD EPYC).", "r²SCAN relaxation of the stack in our DFT code, 10 runs (364 atoms): 247 to 545 s each on 16 vCPUs (Intel Xeon)."]}